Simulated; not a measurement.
{"material": "amorphous SiO₂/largely crystalline HfO₂ with an oxide layer of Ba, at 10.9×10¹⁴ cations/cm²", "family": "thinner and thicker dipole layers between amorphous silica and largely crystalline hafnia", "design": {"dopant": "Ba", "codopant": null, "share": 50, "cations": 12}, "added_cations_1e14_per_cm2": {"Ba": 10.88}, "method": "Learned potentials made this structure. NEP89 quenched the two films, and PET-MAD relaxed them, and then, with every mass set to 25 u, melted the middle of the stack at 5000 K, held it at 3200 K for 4.5 ps, cooled it to 1400 K in 9 ps and then to 100 K, and relaxed it. r²SCAN at 500 eV (PAW, Γ point, dipole correction) then relaxed it for up to 12 steps, towards 0.12 eV/Å. Atoms tagged 0 stayed where the potentials put them, and those tagged 2 moved as one body. The undoped stacks' and crystalline oxides' values were calculated beforehand in the DFT code, with the same PAW files. A threshold shift is the vacuum step of a blank, which is the same stack with a layer of HfO₂, less this stack's. The blank's layer has as many cations as this one. What HSE06 adds to the blank is taken from a blank with eight. No cell was tested for whether bonds still join the silica to the hafnia.", "check_against_measurements": "At this dose the method failed its check. With La, Al and Y, mean shifts from the blank were 0.37 V off, where predicting no shift gives 0.29, though the three came out in the measured order. From the stack with no layer, which wasn't the check's zero, they were 0.20 V off. The measured values were interpolated or scaled from other doses, and the other elements and quantities are unchecked at this one. No measured shift was compared for Ba.", "limits": "There is no silicon channel, gate metal or fixed charge, and the layer was put at the interface by hand. The potentials have no explicit long-range electrostatics. PET-MAD's energies favour large dipoles more than r²SCAN's do, so it probably exaggerates differences between layers. The slab's free faces can set its gap. The melt's height is fixed by an assumed volume for each oxide, which the added thickness mostly repeats.", "note": "This is one small glass. Its step scatters from glass to glass by 0.6 to 1.2 V, depending on the layer, so only the mean of many is a prediction. A state's shares are as the DFT code divides it among the atoms, and another division would give other shares.", "zero_of_the_shifts": "The blank only adds HfO₂ to HfO₂, which should shift nothing, yet its vacuum step lies 0.41 ± 0.05 V from that of the stack with no layer, for an unknown cause. So the zero of these shifts is unsure by about that much, and those from the blank were mostly more negative than the measured ones.", "threshold_shift_of_all_cells_V": {"mean": -1.905, "standard_error": 0.092, "cells": 128, "mean_from_the_stack_with_no_layer": -1.495}, "r2SCAN": {"vacuum_step_hafnia_less_silica_eV": 1.233, "slab_gap_eV": 3.2, "highest_filled_state_shares": {"O": 0.95, "Si": 0.0, "Hf": 0.03, "Ba": 0.02}, "lowest_empty_state_shares": {"O": 0.7, "Si": 0.28, "Hf": 0.0, "Ba": 0.03}, "threshold_shift_V": -2.691, "largest_force_left_eV_per_angstrom": 0.109, "dopants": {"Ba": {"effective_coordination_number": 5.77, "oxygen_bond_angstrom": 2.707, "share_of_its_oxygens_on_Si": 0.43, "share_of_its_oxygens_on_Hf": 0.59}}, "Si_O_Si_bridges": 42, "oxygens_on_one_Si": 12, "O_O_bonds": 0}, "structure_from_the_learned_potentials": {"cell_angstrom": [10.5, 10.5, 31.0], "elements": "O O O O O O O O O Si O O Si Si O Si Si Si O O O O O O O Si O O O O O Si O O O O O O O O O O Si Si Si O Si O O O Si O O O Si Si O O Si Si Si O Si O Si Si O O Si O Si Si O Hf O O O O O O O Hf Hf O O O Hf Hf O Hf O O O Hf Hf O Hf O O O Hf O O O O O O Hf O O O O Hf O O Hf O Hf Hf O O O O Hf O Hf O O O O O Hf O Hf Hf O Hf Hf O Hf O Hf O O O O O O O O Ba O O Ba Ba Ba Ba Ba Ba O Ba O O Ba Ba Ba Ba O", "tags": "100100010010101110101101110110001101111000110010000000101110111110110000222121121221112121122211111112121211212221111122122112111222221221222122111111111111111111111111", "positions_angstrom": [[2.558, 2.168, 10.499], [7.977, 2.748, 6.763], [0.426, 9.484, 7.345], [3.017, 0.555, 12.852], [2.584, 2.646, 5.635], [4.185, 0.449, 6.096], [9.515, 9.741, 5.158], [1.654, 5.482, 9.812], [2.039, 4.202, 7.661], [7.746, 1.691, 7.958], [1.32, 7.992, 10.263], [6.371, 1.012, 7.501], [2.606, 0.968, 9.396], [0.568, 9.525, 5.719], [6.252, 4.105, 12.816], [5.3, 5.106, 9.593], [1.562, 6.596, 11.013], [9.56, 9.828, 8.133], [6.419, 10.143, 10.205], [1.297, 8.131, 5.221], [9.156, 3.888, 11.504], [4.107, 0.493, 9.525], [8.597, 4.931, 5.521], [0.195, 6.152, 11.805], [7.512, 2.073, 9.516], [9.249, 0.236, 16.402], [0.085, 3.268, 6.133], [8.467, 4.095, 14.43], [5.525, 6.318, 10.655], [8.351, 9.051, 7.377], [9.152, 0.88, 7.963], [5.559, 10.349, 6.754], [3.792, 3.065, 12.685], [8.624, 6.076, 10.069], [2.138, 6.81, 7.397], [1.374, 0.052, 9.915], [9.654, 9.362, 9.673], [5.893, 1.764, 11.703], [0.228, 0.996, 16.371], [9.245, 4.48, 8.105], [2.243, 1.184, 7.788], [7.773, 6.522, 7.472], [9.2, 5.452, 11.538], [4.532, 7.397, 11.452], [9.147, 3.828, 6.597], [1.614, 5.299, 5.338], [5.22, 3.234, 11.944], [8.038, 7.598, 5.136], [1.598, 0.23, 5.386], [6.657, 4.666, 8.732], [1.607, 3.85, 6.143], [4.051, 5.562, 8.655], [10.165, 6.702, 6.501], [6.602, 9.758, 5.614], [7.031, 1.095, 10.763], [1.216, 6.734, 6.062], [1.102, 2.455, 12.619], [8.174, 6.034, 12.681], [5.001, 9.674, 9.532], [2.69, 1.112, 6.218], [7.323, 4.969, 13.747], [3.021, 6.687, 11.775], [0.536, 9.358, 10.639], [4.233, 8.498, 10.274], [2.578, 1.972, 12.263], [8.066, 5.465, 8.653], [4.936, 3.81, 10.459], [0.107, 9.438, 12.145], [8.619, 6.443, 6.1], [5.19, 9.317, 7.986], [2.451, 5.576, 8.41], [8.099, 9.102, 5.765], [5.471, 3.968, 24.047], [4.002, 7.469, 25.434], [2.706, 2.222, 25.809], [2.326, 3.607, 19.969], [5.148, 9.218, 25.86], [4.472, 4.427, 18.54], [9.432, 3.128, 21.104], [8.001, 3.97, 23.857], [1.591, 7.438, 19.837], [6.588, 5.718, 24.338], [1.337, 2.222, 24.335], [3.882, 6.134, 20.65], [6.667, 4.485, 20.025], [1.292, 9.096, 22.26], [1.338, 9.22, 24.332], [0.383, 8.734, 18.878], [10.399, 2.218, 25.861], [5.466, 6.041, 19.291], [3.895, 0.318, 16.509], [2.707, 9.223, 25.807], [2.705, 5.725, 25.808], [4.001, 0.469, 25.437], [7.753, 4.084, 21.678], [6.725, 2.422, 22.185], [0.749, 4.005, 21.158], [3.611, 8.272, 15.378], [6.286, 8.943, 16.793], [2.089, 4.67, 16.984], [3.895, 8.925, 17.271], [2.752, 7.47, 23.85], [3.713, 9.046, 21.582], [5.146, 5.718, 25.86], [6.837, 9.3, 22.249], [7.956, 5.722, 25.814], [1.052, 0.01, 19.989], [5.365, 9.951, 20.858], [0.221, 3.971, 24.048], [6.68, 5.791, 22.293], [0.222, 7.471, 24.047], [10.4, 9.22, 25.86], [9.252, 7.47, 25.44], [1.876, 9.183, 17.633], [7.016, 0.192, 19.746], [9.086, 5.858, 19.024], [8.919, 8.395, 20.158], [2.268, 0.269, 21.595], [4.0, 3.968, 25.438], [8.002, 0.47, 23.855], [1.435, 5.646, 22.177], [7.958, 2.222, 25.815], [8.003, 7.469, 23.856], [2.525, 5.313, 18.75], [8.934, 5.834, 21.091], [6.589, 2.221, 24.34], [0.438, 4.993, 19.39], [7.243, 6.804, 18.322], [6.231, 7.834, 20.341], [2.751, 0.471, 23.851], [5.473, 0.471, 24.048], [9.254, 0.469, 25.438], [0.223, 0.47, 24.044], [1.337, 5.722, 24.334], [2.534, 7.386, 21.599], [5.148, 2.219, 25.864], [6.589, 9.22, 24.337], [7.106, 8.971, 18.619], [5.475, 7.469, 24.047], [9.251, 3.97, 25.441], [7.957, 9.223, 25.813], [7.748, 7.486, 21.655], [2.749, 3.971, 23.853], [10.399, 5.721, 25.862], [8.283, 0.677, 11.617], [4.006, 6.868, 17.962], [8.146, 1.417, 16.303], [4.947, 9.446, 18.967], [8.591, 4.35, 17.907], [5.337, 8.061, 12.631], [2.355, 1.493, 18.1], [10.073, 7.14, 17.845], [1.447, 2.142, 22.131], [6.703, 2.548, 18.146], [1.476, 9.731, 14.63], [9.298, 1.83, 13.568], [5.157, 10.162, 14.42], [0.065, 2.743, 9.994], [4.299, 3.522, 21.611], [9.215, 9.771, 15.053], [9.011, 0.523, 21.479], [4.01, 0.997, 20.819], [9.061, 9.744, 17.748], [8.231, 7.408, 15.903], [4.017, 5.817, 15.445], [8.003, 8.587, 11.859], [10.264, 3.688, 16.352], [6.498, 5.875, 14.754]]}, "structure_after_r2SCAN": {"cell_angstrom": [10.5, 10.5, 31.0], "elements": "O O O O O O O O O Si O O Si Si O Si Si Si O O O O O O O Si O O O O O Si O O O O O O O O O O Si Si Si O Si O O O Si O O O Si Si O O Si Si Si O Si O Si Si O O Si O Si Si O Hf O O O O O O O Hf Hf O O O Hf Hf O Hf O O O Hf Hf O Hf O O O Hf O O O O O O Hf O O O O Hf O O Hf O Hf Hf O O O O Hf O Hf O O O O O Hf O Hf Hf O Hf Hf O Hf O Hf O O O O O O O O Ba O O Ba Ba Ba Ba Ba Ba O Ba O O Ba Ba Ba Ba O", "tags": "100100010010101110101101110110001101111000110010000000101110111110110000222121121221112121122211111112121211212221111122122112111222221221222122111111111111111111111111", "positions_angstrom": [[2.498, 2.242, 10.407], [7.977, 2.748, 6.763], [0.426, 9.484, 7.345], [2.968, 0.563, 12.596], [2.584, 2.646, 5.635], [4.185, 0.449, 6.096], [9.515, 9.741, 5.158], [1.652, 5.528, 9.81], [2.039, 4.202, 7.661], [7.746, 1.691, 7.958], [1.346, 8.032, 10.226], [6.371, 1.012, 7.501], [2.588, 0.979, 9.392], [0.568, 9.525, 5.719], [6.358, 3.969, 12.613], [5.287, 5.083, 9.597], [1.553, 6.646, 11.009], [9.56, 9.828, 8.133], [6.451, 10.148, 10.174], [1.297, 8.131, 5.221], [9.165, 4.019, 11.544], [4.077, 0.467, 9.544], [8.597, 4.931, 5.521], [0.158, 6.265, 11.798], [7.46, 2.126, 9.481], [8.408, 0.359, 16.021], [0.085, 3.268, 6.133], [8.24, 4.413, 14.486], [5.472, 6.235, 10.723], [8.351, 9.051, 7.377], [9.152, 0.88, 7.963], [5.559, 10.349, 6.754], [3.77, 3.072, 12.607], [8.624, 6.129, 10.024], [2.138, 6.81, 7.397], [1.342, 0.08, 9.897], [9.64, 9.358, 9.661], [5.832, 1.677, 11.648], [-0.623, 1.118, 15.965], [9.245, 4.48, 8.105], [2.243, 1.184, 7.788], [7.773, 6.522, 7.472], [9.148, 5.584, 11.524], [4.542, 7.405, 11.468], [9.147, 3.828, 6.597], [1.614, 5.299, 5.338], [5.195, 3.173, 11.848], [8.038, 7.598, 5.136], [1.598, 0.23, 5.386], [6.657, 4.666, 8.732], [1.607, 3.85, 6.143], [4.051, 5.562, 8.655], [10.165, 6.702, 6.501], [6.602, 9.758, 5.614], [7.031, 1.109, 10.718], [1.216, 6.734, 6.062], [1.053, 2.458, 12.566], [8.032, 6.147, 12.594], [5.012, 9.669, 9.542], [2.69, 1.112, 6.218], [7.094, 5.072, 13.599], [3.004, 6.73, 11.787], [0.521, 9.364, 10.606], [4.272, 8.446, 10.227], [2.53, 2.016, 12.15], [8.066, 5.465, 8.653], [4.916, 3.721, 10.354], [0.092, 9.448, 12.108], [8.619, 6.443, 6.1], [5.19, 9.317, 7.986], [2.451, 5.576, 8.41], [8.099, 9.102, 5.765], [4.602, 4.207, 23.697], [3.133, 7.708, 25.084], [1.837, 2.461, 25.459], [1.504, 3.854, 19.585], [4.279, 9.458, 25.51], [3.687, 4.697, 18.132], [8.598, 3.37, 20.701], [7.132, 4.209, 23.507], [0.854, 7.695, 19.444], [5.719, 5.958, 23.988], [0.468, 2.461, 23.984], [3.051, 6.373, 20.31], [5.761, 4.654, 19.749], [0.441, 9.336, 21.889], [0.469, 9.46, 23.982], [-0.198, 9.048, 18.381], [9.53, 2.458, 25.511], [4.695, 6.275, 18.998], [3.263, 0.517, 16.05], [1.838, 9.462, 25.457], [1.836, 5.964, 25.458], [3.132, 0.708, 25.087], [6.923, 4.299, 21.348], [5.88, 2.646, 21.838], [-0.066, 4.228, 20.814], [3.11, 8.414, 15.004], [5.543, 9.096, 16.531], [1.33, 5.134, 16.66], [3.387, 9.113, 16.86], [1.882, 7.71, 23.5], [2.892, 9.318, 21.24], [4.277, 5.957, 25.509], [5.996, 9.541, 21.91], [7.087, 5.96, 25.463], [0.353, 0.242, 19.576], [4.552, 10.239, 20.527], [-0.648, 4.21, 23.698], [5.778, 6.026, 21.926], [-0.647, 7.71, 23.696], [9.531, 9.459, 25.51], [8.383, 7.709, 25.09], [1.264, 9.416, 17.178], [6.287, 0.444, 19.465], [8.356, 6.282, 18.81], [7.981, 8.51, 19.779], [1.458, 0.506, 21.283], [3.131, 4.207, 25.088], [7.133, 0.709, 23.505], [0.607, 5.896, 21.804], [7.089, 2.461, 25.464], [7.134, 7.708, 23.505], [1.75, 5.655, 18.463], [8.093, 6.073, 20.844], [5.72, 2.46, 23.989], [-0.357, 5.274, 19.068], [6.44, 7.037, 18.061], [5.325, 8.142, 19.993], [1.882, 0.71, 23.501], [4.604, 0.71, 23.697], [8.385, 0.708, 25.088], [-0.646, 0.709, 23.693], [0.468, 5.961, 23.984], [1.709, 7.645, 21.272], [4.279, 2.458, 25.514], [5.72, 9.459, 23.987], [6.398, 9.228, 18.378], [4.606, 7.708, 23.696], [8.382, 4.209, 25.091], [7.088, 9.462, 25.462], [6.829, 7.707, 21.353], [1.88, 4.21, 23.503], [9.53, 5.96, 25.512], [8.362, 0.854, 11.517], [3.302, 7.166, 17.679], [7.253, 1.493, 15.939], [4.146, 9.905, 18.61], [7.772, 4.761, 17.71], [5.347, 8.157, 12.59], [2.04, 1.626, 17.966], [9.374, 7.431, 17.517], [0.581, 2.368, 21.763], [5.987, 2.879, 17.843], [1.194, 10.1, 14.457], [9.049, 2.206, 13.567], [4.994, 10.406, 14.243], [-0.088, 2.615, 10.118], [3.468, 3.814, 21.3], [8.296, 9.883, 14.667], [8.237, 0.748, 21.179], [3.171, 1.285, 20.484], [8.304, 9.926, 17.408], [7.494, 7.45, 15.708], [3.394, 5.947, 15.223], [8.029, 8.84, 12.25], [9.676, 3.834, 16.633], [5.968, 5.841, 14.398]]}, "run_times": ["melt and quench of 2 cells with the learned potential PET-MAD, 64 runs (168 atoms): 2,013 to 5,289 s each on 4 vCPUs (AMD EPYC, Intel Xeon).", "r²SCAN relaxation, 127 runs (168 atoms): 137 to 1,746 s each on 16 vCPUs (AMD EPYC, Intel Xeon).", "HSE06 single point, 4 runs (168 atoms): 495 to 1,125 s each on 16 vCPUs (AMD EPYC, Intel Xeon).", "r²SCAN relaxation (168 atoms): 643 s on 16 vCPUs (AMD EPYC)."]}